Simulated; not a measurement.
{"reaction": "TiCl3(NMe2) → TiCl2(NMe2) + Cl", "what": "Loss of Cl from trichloro(dimethylamido)titanium as a radical, in the gas", "ligands": {"NMe2": "dimethylamido"}, "about": "Each species is calculated as one uncharged molecule in vacuum, in its lowest form found, whatever its form in a real solid, liquid or vapour. Molecules are chosen to fill series, and some have never been made.", "series": ["Loss of Cl from MCl3(NMe2) as a radical, in the gas", "Loss of X from Ti(NMe2)X3 as a radical, in the gas", "Loss of Cl from TiCl3Z as a radical, in the gas", "Loss of Cl from TiClₙ(NMe2)₄₋ₙ as a radical, in the gas"], "method": {"program": "The DFT code, in Gaussian basis sets, with all electrons and scalar relativity (X2C).", "structures": "Shapes, conformers and spins were searched with the learned potential OrbMol-v2. The lowest few of each spin were then relaxed in PBE0-D3(BJ), which also gave the harmonic vibrations. That used x2c-TZVPPall on C and H, and the energies' basis on other atoms.", "energies": "Single points on those structures, each with a search for lower electronic states, in x2c-TZVPPall (quadruple zeta from K on) with added diffuse functions, and with no counterpoise correction. Open shells are unrestricted, and so is a singlet where that lowers it. Each species has the spin that is lowest in ωB97M-V, which is the main method. ωB97M(2) is a double hybrid. Its second-order term can fail badly for a partly filled d shell, above all in the first row.", "CCSD(T)": "On restricted Hartree–Fock orbitals, in x2c-TZVPPall, plus MP2's change on going to x2c-QZVPPall with added diffuse functions. Hf to Hg instead have cc-pwCVTZ-PP and cc-pwCVQZ-PP, with core potentials. The valence is correlated, with any shells just under it, and the rest is frozen. It isn't extrapolated to a complete basis.", "thermal_terms": "An ideal gas at 1 bar, of rigid rotors with PBE0-D3(BJ)'s unscaled harmonic vibrations. The entropy of modes under about 100 cm⁻¹ is damped by Grimme's formula. Only one conformer counts, so entropies and free energies of floppy molecules are rough. All the methods share these terms, and the spin–orbit shift.", "charges_and_bond_orders": "Intrinsic charges and spin populations come from the DFT code's own form of intrinsic atomic orbitals, and bond orders are Wiberg–Mayer indices in similar orbitals.", "spin_orbit_coupling": "Only degenerate radicals' first-order lowering is counted, from their PBE0 orbitals, or for a free atom from the DFT code's built-in PBE atom."}, "check_against_measurements": "On 30 measured transition metals' bond enthalpies (nearly all to F, Cl or methyl, and none of them to Zr or Hf), ωB97M-V is off by a mean of 18 kJ/mol (4.8%), and passes the marks that were set beforehand. Its changes between like molecules are 23% off, and 47 of the 49 clear ones have the right sign. The other methods' mean errors are PBE0-D3(BJ) 3.7%, r²SCAN-D4 6.2%, ωB97M(2) 5.3%, CCSD(T) 3.8% on 25. CCSD(T)'s leaves out 1 case with a free Cu atom or opposed spins, withheld by a rule made after this check showed that such values can be far off.", "check_of_the_search": "Of 139 random reactions that were searched again, with 2.5 times the effort and other random starts, 0 of 263 species and 2 of 32 saddles came out over 4 kJ/mol lower. The largest fall in a barrier was 41 kJ/mol (13%). The reaction enthalpies moved by a mean of 0.1 kJ/mol (0.04%). That leaves out 1 whose repeat hadn't ended.", "products_less_reactants": {"enthalpy_at_298_K_kJ_per_mol": {"ωB97M-V": 383.4, "PBE0-D3(BJ)": 396.1, "r²SCAN-D4": 426.4, "ωB97M(2)": 407.8, "CCSD(T)": 405.9}, "agreement": "The 5 values agree on its sign. They span 43 kJ/mol, or 11% of ωB97M-V's.", "its_parts_kJ_per_mol": {"ωB97M-V electronic energy": 389.9, "spin–orbit shift": -3.7, "PBE0-D3(BJ) zero-point energy": -5.2, "heating to 298 K": 2.4}, "PBE0-D3(BJ)_entropy_at_298_K_J_per_mol_K": 141, "ωB97M-V_Gibbs_energy_at_1_bar_kJ_per_mol": {"298 K": 341, "500 K": 313, "700 K": 284}, "D3(BJ)_dispersion's_part_of_PBE0's_value_kJ_per_mol": 10.8}, "the_broken_bond_in_PBE0-D3(BJ)": {"ligand": "Cl", "distances_Å": {"Ti–Cl": 2.204}, "bond_order": 0.94, "relaxed_force_constant_N_per_m": 232, "ligand's_intrinsic_charge_e": -0.39, "ligand's_Bader_charge_e": -0.59, "electronic_energy_to_part_the_unrelaxed_fragments_kJ_per_mol": 437, "their_relaxation_afterwards_kJ_per_mol": {"the rest": -34, "the ligand": 0}}, "ceilings_on_the_rate": {"method": "A rough ceiling, as no path was searched: the equilibrium constant, times the rate at which the two products would rejoin if every collision of hard spheres 5 Å across did so, and at most kT/h. A barrier to rejoining, a change of spin or the need to line up makes the real rate lower, perhaps by powers of ten. It's the forward rate alone, in the high-pressure limit, so a small molecule at a reactor's pressure can be far slower, and a surface far faster. The rates aren't checked against measurements, and an error of 10 kJ/mol changes one 8-fold at 300 °C. The methods share their entropies, whose error can be tenfold too, and isn't in the spread.", "200 °C": {"log10_of_the_rate_per_s": {"ωB97M-V": -25.1, "PBE0-D3(BJ)": -26.5, "r²SCAN-D4": -29.8, "ωB97M(2)": -27.8, "CCSD(T)": -27.6}, "spread_across_methods_in_powers_of_ten": 4.7, "in_ωB97M-V": {"set_by": "the products' parting", "ΔH_kJ_per_mol": 383, "log10_of_the_prefactor_of_exp(−ΔH/RT)_per_s": 17.2}}, "300 °C": {"log10_of_the_rate_per_s": {"ωB97M-V": -17.8, "PBE0-D3(BJ)": -18.9, "r²SCAN-D4": -21.7, "ωB97M(2)": -20.0, "CCSD(T)": -19.8}, "spread_across_methods_in_powers_of_ten": 3.9, "in_ωB97M-V": {"set_by": "the products' parting", "ΔH_kJ_per_mol": 383, "log10_of_the_prefactor_of_exp(−ΔH/RT)_per_s": 17.2}}, "400 °C": {"log10_of_the_rate_per_s": {"ωB97M-V": -12.6, "PBE0-D3(BJ)": -13.6, "r²SCAN-D4": -15.9, "ωB97M(2)": -14.5, "CCSD(T)": -14.3}, "spread_across_methods_in_powers_of_ten": 3.3, "in_ωB97M-V": {"set_by": "the products' parting", "ΔH_kJ_per_mol": 383, "log10_of_the_prefactor_of_exp(−ΔH/RT)_per_s": 17.1}}}, "species": [{"species": "TiCl3(NMe2)", "name": "trichloro(dimethylamido)titanium", "formula": "C2H6Cl3NTi", "spin": "singlet", "starts_relaxed": {"by the learned potential": 16, "by DFT, until clearly higher": 1}, "in_PBE0-D3(BJ)": {"bonds_to_the_centre": [{"ligand": "Cl", "count": 1, "distances_Å": {"Ti–Cl": 2.188}, "bond_order": 1.01, "relaxed_force_constant_N_per_m": 243, "ligand's_intrinsic_charge_e": -0.36}, {"ligand": "Cl", "count": 2, "distances_Å": {"Ti–Cl": 2.204}, "bond_order": 0.94, "relaxed_force_constant_N_per_m": 232, "ligand's_intrinsic_charge_e": -0.39}, {"ligand": "NMe2", "count": 1, "distances_Å": {"Ti–N": 1.826}, "bond_order": 1.2, "relaxed_force_constant_N_per_m": 391, "ligand's_intrinsic_charge_e": -0.09}], "angles_degrees": {"Cl–Ti–Cl": [110, 112], "Cl–Ti–N": [107, 108]}, "centre's_charge_e": {"intrinsic": 1.23, "Bader": 2.07}, "dipole_moment_D": 4.05, "highest_filled_level_eV": -7.63, "orbital_gap_eV": 4.79, "zero_point_energy_kJ_per_mol": 226.4, "entropy_at_298_K_J_per_mol_K": 427, "strongest_harmonic_infrared_bands_[cm⁻¹,km/mol]": [[482, 151], [495, 142], [626, 59], [985, 115], [3013, 87]], "atoms_Å": "Ti 0.000 0.000 0.000; Cl -1.269 0.762 -1.612; Cl -1.125 -0.287 1.874; Cl 1.016 -1.874 -0.561; C 2.214 0.875 1.379; N 1.295 1.246 0.325; C 1.564 2.526 -0.282; H 3.237 0.815 0.993; H 2.179 1.606 2.194; H 1.960 -0.102 1.798; H 0.838 2.740 -1.062; H 1.517 3.322 0.470; H 2.567 2.535 -0.723"}}, {"species": "TiCl2(NMe2)", "name": "dichloro(dimethylamido)titanium", "formula": "C2H6Cl2NTi", "spin": "doublet", "⟨S²⟩_in_ωB97M-V": 0.755, "starts_relaxed": {"by the learned potential": 24, "by DFT, until clearly higher": 1}, "in_PBE0-D3(BJ)": {"bonds_to_the_centre": [{"ligand": "Cl", "count": 2, "distances_Å": {"Ti–Cl": 2.226}, "bond_order": 0.89, "relaxed_force_constant_N_per_m": 213, "ligand's_intrinsic_charge_e": -0.47}, {"ligand": "NMe2", "count": 1, "distances_Å": {"Ti–N": 1.86}, "bond_order": 1.13, "relaxed_force_constant_N_per_m": 360, "ligand's_intrinsic_charge_e": -0.22}], "angles_degrees": {"Cl–Ti–Cl": [124], "Cl–Ti–N": [118]}, "centre's_charge_e": {"intrinsic": 1.15, "Bader": 1.77}, "centre's_intrinsic_spin_population": 1.11, "dipole_moment_D": 3.73, "highest_filled_level_eV": -6.42, "orbital_gap_eV": 4.37, "zero_point_energy_kJ_per_mol": 221.2, "entropy_at_298_K_J_per_mol_K": 403, "strongest_harmonic_infrared_bands_[cm⁻¹,km/mol]": [[380, 50], [487, 150], [609, 77], [994, 128], [3002, 128]], "atoms_Å": "Ti 0.000 0.000 0.000; Cl -1.307 -1.704 0.585; Cl -0.728 2.065 -0.408; C 2.788 0.694 -0.503; N 1.825 -0.328 -0.156; C 2.424 -1.626 0.063; H 3.320 0.431 -1.425; H 2.296 1.655 -0.657; H 3.532 0.815 0.293; H 2.943 -1.973 -0.838; H 1.665 -2.365 0.324; H 3.155 -1.585 0.879"}}, {"species": "Cl", "name": "chlorine atom", "formula": "Cl", "smiles": "[Cl]", "spin": "doublet", "⟨S²⟩_in_ωB97M-V": 0.752}], "run_times": ["search over shapes, conformers and spins, with the learned potential OrbMol-v2, 2 runs (12 to 13 atoms): 45 to 75 s each on 4 vCPUs (AMD EPYC).", "PBE0-D3(BJ) relaxations and vibrations, in the DFT code (13 atoms): 183 s on 8 vCPUs (AMD EPYC).", "single points in four functionals, with PBE0's charges and bond orders, in the DFT code (13 atoms): 99 s on 8 vCPUs (AMD EPYC).", "PBE0-D3(BJ) relaxations and vibrations, in the DFT code, 2 runs (1 to 12 atoms): 5 to 469 s each on 4 vCPUs (AMD EPYC, Intel Xeon).", "single points in four functionals, with PBE0's charges and bond orders, in the DFT code, 2 runs (1 to 12 atoms): 7 to 370 s each on 4 vCPUs (AMD EPYC, Intel Xeon).", "CCSD(T) in a triple-zeta basis, and MP2 in a quadruple-zeta one, in the DFT code, 2 runs (12 to 13 atoms): 225 to 1,093 s each on 16 vCPUs (AMD EPYC).", "CCSD(T) in a triple-zeta basis, and MP2 in a quadruple-zeta one, in the DFT code (1 atoms): 4 s on 4 vCPUs (AMD EPYC).", "PBE0-D3(BJ) single points of the two unrelaxed fragments, in the DFT code (12 atoms): 25 s on 4 vCPUs (AMD EPYC)."]}